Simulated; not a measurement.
{"step": "AlH2Cl* → AlHCl* + H*", "face": "θ-CuAl₂(101)", "about": "Part of a network of reactions for the thermal atomic layer deposition of CuAl2 on itself. The slab was cut from the crystal at rev-vdW-DF2's lattice (a = 6.044, c = 4.870 Å), and is 6.3 Å thick, with its lowest 42% of atoms held and Al and Cu outermost. In rev-vdW-DF2 its surface energy is 20% above that of the lowest face that was tried, (001), at chemical potentials midway between those of the film's equilibria with its two neighbouring solids. In rev-vdW-DF2's tests of this slab with Cl, CO and an adatom, a finer k-mesh than the energies' moved an energy of adsorption by up to 0.03 eV (2.5%), a wider cell (where the site was the same) by 0.01 eV (1.1%), and more held layers by 0.11 eV (10.4%), where the percentages are of those energies' mean size. By rev-vdW-DF2's static energies this ending would take up more Al even at the film's Al-poor limit, so a lone fragment here binds to a face that would probably be partly covered. The film is taken to be this form of the crystal, though it may grow in another, or be amorphous.", "method": "Plane-wave PAW DFT in our DFT code. rev-vdW-DF2 made the structures and vibrations, from starts that learned potentials proposed, and r²SCAN+rVV10, optB88-vdW and RPBE are single points on those structures. optB88-vdW is close kin to rev-vdW-DF2, so their agreement shows little, and RPBE has no dispersion, so it binds large fragments too weakly. A star marks what is adsorbed. Each fragment is alone in its cell on a clean face, where a film that grows is crowded and rough. Energies are electronic, with no zero-point energy unless they say so. The slab is Al48Cu24, with its lowest 30 atoms held, in a cell of 1.41 nm² by 22.5 Å, with a dipole correction. Its k-mesh is 2×2 shifted for structures and 3×3 shifted for energies, which are extrapolated from a Gaussian smearing of 0.2 eV. Each energy had a search for lower electronic states. rev-vdW-DF2's also tested for a magnet, and the other methods have spin only where it found one. Wavenumbers are with the slab held still, so by the reduced mass the stretch of a bond to one of its atoms is too low, by up to about half where that atom is much the lighter. Reactants and products are each at their lowest found, and apart, from runs that aren't among those timed here. Free molecules and solids were relaxed in rev-vdW-DF2 too, in cells and meshes of their own, and each method has one cutoff for them and the slab. Atoms count as bonded within 1.22 times the sum of their covalent radii plus 0.1 Å, and hollows of different stacking aren't told apart.", "search": "The learned potential PET-MAD began 18 scans and 40 guesses with the bonds half made, and refined the lowest, which it also tried at 24 other places. Another learned potential climbed from 32 copies of the lowest tops. DFT tried 2 of the lowest paths, and a lower one may exist. Moves between sites and conformers are taken to be faster than the step. One calculator jumped between all these structures, which is the likely cause of any warning on its trajectory's energy.", "known_errors": ["Against 15 barriers of small molecules on Ru, Rh, Ir and NiAl, derived from measurements (three are those of functionals that match molecular beams, one of them RPBE), the mean absolute error was 0.41 eV (46% of the mean size) in rev-vdW-DF2, 0.50 (55%) in r²SCAN+rVV10, 0.35 (39%) in optB88-vdW and 0.16 (18%) in RPBE. On average rev-vdW-DF2 put the 7 from the gas 0.56 eV (77%) too low, the 5 splittings on the surface 0.29 eV (31%) too low and the 3 recombinations 0.28 eV (22%) too high. In rev-vdW-DF2, 29 differences between them of over 0.2 eV (0.87 on average) were 58% off, and 86% had the right sign. So rev-vdW-DF2 missed our pass mark (0.2 eV and 25%, with differences under 50% off and 85% right in sign). RPBE met it. Trends between faces are barely tested. No measured case had a halogen, a precursor or a large ligand, or was on Mo or a silicide.", "In all 26 whole reactions that were checked against tabulated enthalpies (of metal halides, carbonyls and RuO₄), all four methods put the way from the gaseous precursor to the film too far uphill, by a mean 1.6 to 1.9 eV a molecule (47% to 57% of the mean size). Their spread doesn't show this error, and how it's shared among the steps is unknown.", "A random 162 steps were searched again on PET-MAD alone, about three times as hard and from another seed. In rev-vdW-DF2 its top was over 0.1 eV lower (about 14% of a typical barrier) in 24, and that much higher in 11. Only 10 of the lower ones were converged saddles that lead to the products, and those were at most 0.5 eV lower.", "As a test of the program alone, VASP made r²SCAN+rVV10 single points on the same structures for 1099 steps of smaller fragments without spin. Its barriers differed from our DFT code's by a mean 0.004 eV (0.6% of their mean size), and by at most 0.03."], "outcome": "The top is a saddle that was converged on DFT's forces, with a negative curvature along its mode. DFT relaxations from its two sides gave the structures before and after it. Those could stop at 0.05 eV/Å, so either may be a shelf and no true minimum.", "top_above_the_reactants_eV": {"rev-vdW-DF2": 0.16, "r²SCAN+rVV10": 0.1, "optB88-vdW": 0.2, "RPBE": 0.18, "range": "0.10 eV, 62% of their mean size (0.10 eV without RPBE)"}, "top_above_the_free_molecule_eV": {"rev-vdW-DF2": -1.35, "r²SCAN+rVV10": -1.63, "optB88-vdW": -1.28, "RPBE": -0.86, "range": "0.77 eV, 60% of their mean size (0.35 eV without RPBE)", "signs": "agree"}, "reaction_energy_eV": {"rev-vdW-DF2": -0.15, "r²SCAN+rVV10": -0.29, "optB88-vdW": -0.1, "RPBE": -0.19, "range": "0.19 eV, 104% of their mean size (0.19 eV without RPBE)", "signs": "agree"}, "rates": {"about": "By transition-state theory, at kT/h over the highest in free energy of the top and the two sides, with no tunnelling, diffusion or count of equivalent paths. Where two fragments meet, a constant is per site, and is to be multiplied by both coverages. The adsorbate's atoms vibrate harmonically on a rigid slab, with imaginary modes and those under 50 cm⁻¹ raised to that, which understates the entropy of what is loosely bound.", "°C": [200, 300, 400], "forward": {"rev-vdW-DF2_zero_point_change_to_the_top_eV": -0.05, "rev-vdW-DF2_prefactor_over_the_top_at_300_°C_per_s": "5.4e+12", "log10_rate_constant_per_s": {"rev-vdW-DF2": [11.5, 11.8, 12.0], "r²SCAN+rVV10": [12.2, 12.3, 12.4], "optB88-vdW": [11.1, 11.4, 11.7], "RPBE": [11.3, 11.6, 11.8], "range": [1.1, 0.9, 0.7], "range_without_RPBE": [1.1, 0.9, 0.7]}}, "backward": {"rev-vdW-DF2_zero_point_change_to_the_top_eV": -0.02, "rev-vdW-DF2_prefactor_over_the_top_at_300_°C_per_s": "3.0e+12", "log10_rate_constant_per_s": {"rev-vdW-DF2": [9.4, 10.0, 10.3], "r²SCAN+rVV10": [8.5, 9.2, 9.7], "optB88-vdW": [9.5, 10.0, 10.4], "RPBE": [8.8, 9.5, 9.9], "range": [1.0, 0.8, 0.7], "range_without_RPBE": [1.0, 0.8, 0.7]}}, "from_the_gas": {"about": "Of an ideal gas that is trapped at every collision, and then either leaves or takes this step, on 15 sites a nm².", "collisions_per_site_and_s_at_10_Pa": [10000.0, 9100.0, 8400.0], "log10_chance_per_collision": {"rev-vdW-DF2": [0.0, 0.0, 0.0], "r²SCAN+rVV10": [0.0, 0.0, 0.0], "optB88-vdW": [0.0, 0.0, 0.0], "RPBE": [0.0, 0.0, 0.0], "range": [0.0, 0.0, 0.0], "range_without_RPBE": [0.0, 0.0, 0.0]}}}, "in_rev-vdW-DF2": {"apart": {"AlH2Cl*": "Al to 2 Al and 1 Cu; H to 1 Al (×2)", "AlHCl*": "Al to 2 Al and 1 Cu; H to 1 Al", "H*": "H to 1 Al and 1 Cu"}, "along_the_path": {"before": {"eV_against_the_top_on_the_structures_mesh": -0.13, "parting_Al1–H3_Å": 1.75, "bonded": "Al to 2 Al and 1 Cu; H to 1 Al (×2)"}, "top": {"eV_against_the_top_on_the_structures_mesh": 0.0, "parting_Al1–H3_Å": 2.33, "bonded": "Al to 2 Al and 1 Cu; H to 1 Al and 1 Cu; H to 1 Al"}, "after": {"eV_against_the_top_on_the_structures_mesh": -0.03, "parting_Al1–H3_Å": 2.97, "bonded": "Al to 2 Al and 1 Cu; H to 1 Al and 1 Cu; H to 1 Al"}}, "at_the_top": {"bonds_to_the_slab_Å": {"Al1–Cu(s)": [2.38], "Al1–Al(s)": [2.82, 2.98], "H3–Cu(s)": [1.75], "H3–Al(s)": [1.81], "H4–Al(s)": [1.8]}, "own_bonds_Å": {"Al1–Cl2": 2.12, "Al1–H4": 1.69}, "bader_charge_e": -0.46, "bader_charges_e": {"Al1": 1.77, "Cl2": -0.81, "H3": -0.62, "H4": -0.81}, "work_function_eV": {"clean": 4.6, "with_it": 4.95}, "d_band_centre_of_the_bonded_atoms_when_clean_eV": -3.3, "largest_move_of_a_slab_atom_Å": 0.21, "wavenumbers_cm-1": "77i 47 56 115 226 416 508 594 699 862 1105 1488", "structure_Å": "Al1 0.00 0.00 1.40; Cl2 0.42 -0.29 3.46; H3 -0.33 -2.20 0.73; H4 -1.67 -0.17 1.18; Al(s) 0.59 -1.71 -0.75; Cu(s) 1.56 0.61 -0.29; Al(s) 0.12 2.64 0.01; Cu(s) -1.40 -3.22 -0.22; Al(s) -2.73 -0.97 -0.03"}}, "notes": ["No barrier was sought between the gas and its adsorbed state."], "run_times": ["a search for a fragment's poses with the learned potential PET-MAD (76 atoms): 204 s on 16 vCPUs (Intel Xeon).", "a search for a step's saddles with the learned potential PET-MAD (76 atoms): 359 s on 16 vCPUs (AMD EPYC).", "rev-vdW-DF2 search for a saddle and its ends in our DFT code, with the learned potential PET-MAD choosing the steps (76 atoms): 590 s on 16 vCPUs (AMD EPYC).", "rev-vdW-DF2 relaxation of a slab in our DFT code (72 atoms): 53 s on 16 vCPUs (Intel Xeon).", "rev-vdW-DF2 single point on a slab in our DFT code, with a search for lower electronic states, 3 runs (72 to 76 atoms): 18 to 313 s each on 16 vCPUs (AMD EPYC, Intel Xeon).", "r²SCAN+rVV10 single point on a slab in our DFT code, with a search for lower electronic states, 2 runs (72 to 76 atoms): 135 to 152 s each on 16 vCPUs (Intel Xeon).", "optB88-vdW single point on a slab in our DFT code, with a search for lower electronic states, 2 runs (72 to 76 atoms): 28 to 76 s each on 16 vCPUs (AMD EPYC, Intel Xeon).", "RPBE single point on a slab in our DFT code, with a search for lower electronic states, 2 runs (72 to 76 atoms): 21 to 28 s each on 16 vCPUs (AMD EPYC).", "searches for saddles and their ends with a learned potential, and not DFT (76 atoms): 19 s on one shared H100.", "rev-vdW-DF2 force constants of an adsorbate by finite differences in our DFT code (76 atoms): 340 s on 16 vCPUs (AMD EPYC)."]}